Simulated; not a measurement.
{"material": "amorphous Hf₂Si₂O₅N₂", "defect": "interstitial H", "method": "These results are calculated by density functional theory, in the hybrid HSE06 unless a key names another functional. The film is modelled by 6 periodic cells, with no surface, which were chosen from 12 for a low energy, a wide gap and few dangling bonds. First the learned potential PET-MAD-S 1.6 quenched them from the melt at about 70 K/ps, with springs to keep hot anions from pairing. r²SCAN then aged each by keeping whichever of over 100 local disturbances lowered it, and r²SCAN+rVV10 relaxed it to zero stress. Plain r²SCAN then relaxed its atoms once more. Each site is a random hollow of a cell. The film only relaxes about the defect, and isn't melted or annealed with it, so an impurity that was there during growth may be bonded otherwise. The search can move the defect by a bond or more, and to another place at each charge. Our plane-wave PAW DFT code relaxed each charge at fixed volume and spin, first in r²SCAN (500 eV) from distorted starts and from the neighbouring charges' structures, and then in HSE06 (450 eV) from the best of those, at Γ. Spin–orbit coupling and zero-point motion are left out. Charged cells have Kumagai and Oba's correction, and vertical levels that of Gake et al., both in our own code, with the film's dielectric constants from perturbation theory in r²SCAN, at Γ in one to three of its cells.", "known_error": "In our tests, mostly on vacancies, H and main-group guests in oxides and nitrides, a site's thermodynamic level in HSE06 moved by 0.05 eV in VASP at the same structures (root mean square), by 0.2 in a cell four times as large, and by 0.2 with 60% more starts, which moved a mean of six sites by 0.1. Most hardly moved, and a few by 1 eV or more. Those starts moved HSE06's vertical levels by 0.4 eV, and formation energies in both HSE06 and r²SCAN by 0.2, apart from two sites in Si₃N₄. Where we compared them, HSE06's gaps of such cells lay from about 1.5 eV under measured ones (SiO₂ and AlN) to about 1 over (Nb₂O₅), so whether a level near an edge is in a real film's gap isn't settled.", "check_against_measurements": "We found no measured level of an identified defect in an amorphous nitride. In HSE06, eleven vertical levels in amorphous oxides were 0.9 eV from measured absorption, photoemission and detrapping energies (root mean square), which misses our bar of 0.6, though an absorption also has the attraction that these leave out. The error in a change was 1.2 eV, against 2.1 for predicting none. HSE06's thermodynamic levels in two silicate glasses failed against redox potentials in melts: under 80% of pairs were in order, and changes were worse than predicting none. A melt compensates each charge and these cells don't, and the errors follow the defect's charge, by about 1 eV for each unit.", "definitions": "A level is the Fermi level at which two relaxed charges are equal in energy, whatever barrier lies between them. A vertical level keeps the atoms of its first charge, and has no attraction between electron and hole. Each method's edges are its own highest filled and lowest empty levels of the same cell with nothing added. They can be tail states, and they and the film's own traps can lie on the miscoordinated atoms that a fast quench leaves. U is the level at which a charge gains an electron less that at which it loses one. It is given only at sites where every carrier is on or beside the defect, so its mean needn't be the difference of the mean levels. A carrier counts as spread if under about half of it lies in a sphere of 15 atoms' volume. So small a cell can't hold a shallow, hydrogen-like state. A state with no unpaired electron is spin-restricted. Each method has its own state of each charge, which is the lowest that it found, except that one with a spread carrier has to be 0.7 eV lower to count, and one with a carrier trapped elsewhere 0.5 eV. Charges that weren't tried can be lower, as the film itself can trap further carriers. A bond is any contact within 0.45 Å of the covalent radii's sum that no third atom bridges at over 80°. Formation energies have the Fermi level at the method's own valence edge, and exchange atoms with H₂ molecules. They leave out what the glass itself gained, where undoing the defect shows a gain. An atom's spin or share is that in its Voronoi cell.", "charges_tried": ["+1", "0", "−1"], "site": "6 of 6", "place_angstrom": [10.51, 5.88, 3.42], "the_host_cells_atoms_by_number_of_bonds_in_r2scan": {"Hf": {"5": 5, "6": 11, "7": 4}, "N": {"3": 12, "4": 8}, "O": {"2": 18, "3": 31, "4": 1}, "Si": {"4": 18, "5": 2}}, "structure_before_relaxing_made_from_the_r2scan_host": {"lattice_angstrom": [[11.024, -0.077, -0.093], [-0.079, 11.324, 0.432], [-0.09, 0.417, 10.899]], "positions_angstrom": {"Hf1": [6.09, 1.53, 8.98], "Hf2": [8.43, 10.49, 3.09], "Hf3": [1.58, 3.59, 2.9], "Hf4": [5.06, 10.51, 1.46], "Hf5": [4.3, 9.34, 9.01], "Hf6": [10.62, 0.95, 1.78], "Hf7": [9.83, 2.17, 5.11], "Hf8": [8.04, 10.81, 10.85], "Hf9": [10.64, 4.67, 10.72], "Hf10": [9.04, 4.27, 2.69], "Hf11": [8.97, 3.08, 8.25], "Hf12": [4.2, 6.08, 1.06], "Hf13": [1.22, 7.35, 8.74], "Hf14": [5.39, 2.86, 1.69], "Hf15": [4.66, 0.62, 5.71], "Hf16": [7.58, 7.58, 1.77], "Hf17": [5.88, 6.02, 4.32], "Hf18": [6.83, 9.03, 6.54], "Hf19": [0.62, 0.16, 7.28], "Hf20": [3.32, 4.26, 9.53], "N21": [4.47, 4.18, 0.36], "N22": [9.35, 8.42, 0.52], "N23": [6.38, 4.64, 5.89], "N24": [2.34, 3.89, 4.8], "N25": [6.11, 8.58, 8.34], "N26": [2.77, 8.55, 7.94], "N27": [10.35, 4.59, 8.78], "N28": [3.22, 1.87, 6.71], "N29": [10.28, 10.21, 2.36], "N30": [0.1, 7.03, 10.56], "N31": [4.55, 11.36, 8.29], "N32": [3.53, 11.46, 4.35], "N33": [8.59, 0.63, 0.89], "N34": [2.95, 11.33, 1.57], "N35": [6.99, 7.4, 5.27], "N36": [7.08, 9.57, 1.71], "N37": [0.62, 6.29, 7.1], "N38": [1.99, 0.59, 9.16], "N39": [8.11, 6.02, 3.23], "N40": [8.09, 1.12, 8.86], "O41": [8.86, 3.36, 10.31], "O42": [8.59, 8.53, 3.56], "O43": [5.82, 3.94, 3.45], "O44": [9.76, 11.42, 6.86], "O45": [5.31, 10.02, 5.45], "O46": [4.89, 7.45, 10.23], "O47": [0.99, 9.53, 0.45], "O48": [0.25, 1.16, 10.98], "O49": [2.34, 5.95, 9.48], "O50": [0.98, 5.07, 1.56], "O51": [7.14, -0.26, 6.49], "O52": [7.63, 3.17, 1.69], "O53": [4.08, 6.22, 5.09], "O54": [8.42, 1.95, 6.56], "O55": [4.57, 9.25, 2.95], "O56": [1.57, 3.82, 7.44], "O57": [10.68, 3.61, 3.78], "O58": [8.69, 10.21, 8.87], "O59": [9.91, 6.76, 5.06], "O60": [10.83, 1.75, 8.39], "O61": [9.41, 0.84, 3.57], "O62": [9.27, 7.57, 8.9], "O63": [6.63, 5.94, 8.47], "O64": [1.45, 6.4, 4.51], "O65": [0.75, 8.58, 5.9], "O66": [3.11, 8.83, 5.13], "O67": [4.48, 4.62, 7.97], "O68": [5.93, 1.95, 5.16], "O69": [1.47, 3.31, 10.19], "O70": [11.08, 9.4, 8.26], "O71": [7.42, 7.37, 10.6], "O72": [0.76, 1.85, 5.85], "O73": [6.83, 3.38, 8.17], "O74": [10.47, 2.99, 1.45], "O75": [3.44, 2.48, 2.37], "O76": [6.36, 2.54, 10.73], "O77": [8.83, 8.86, 6.69], "O78": [1.34, 1.47, 2.88], "O79": [6.04, 11.15, 10.55], "O80": [9.16, 5.91, 11.56], "O81": [8.17, 3.26, 4.29], "O82": [3.55, 10.05, 10.79], "O83": [10.08, 3.82, 6.45], "O84": [5.72, 6.71, 2.21], "O85": [4.07, 2.23, 9.29], "O86": [0.35, 7.68, 2.18], "O87": [5.6, 0.86, 1.91], "O88": [3.16, 5.25, 2.84], "O89": [2.58, 7.16, 0.89], "O90": [2.0, 10.73, 6.64], "Si91": [8.4, 0.37, 7.3], "Si92": [9.38, 7.33, 10.55], "Si93": [3.4, 1.16, 8.24], "Si94": [4.08, 9.84, 4.34], "Si95": [0.16, 4.71, 7.44], "Si96": [0.42, 7.02, 5.6], "Si97": [2.19, 9.13, 6.43], "Si98": [6.04, 4.7, 7.55], "Si99": [2.03, 2.91, 6.14], "Si100": [2.28, 10.51, 0.27], "Si101": [2.82, 5.51, 4.44], "Si102": [0.88, 1.87, 9.71], "Si103": [1.08, 6.67, 1.13], "Si104": [9.5, 8.98, 8.13], "Si105": [6.31, 7.25, 9.37], "Si106": [10.78, 8.97, 1.37], "Si107": [2.92, 0.9, 2.57], "Si108": [7.98, 2.14, 0.44], "Si109": [8.48, 7.16, 4.46], "Si110": [6.6, 3.36, 4.82], "H111": [10.51, 5.88, 3.42]}}, "gap_in_hse06_ev": 4.27, "gap_in_r2scan_ev": 3.34, "levels": [{"charges": "+1/0", "above_valence_edge_in_hse06_ev": 3.7, "below_conduction_edge_in_hse06_ev": 0.58, "above_valence_edge_in_r2scan_ev": 3.02, "notes_on_hse06": ["Here a carrier lies mainly on the film's atoms beyond the defect's first neighbours at charge 0, in a trap that the film has anyway or that the defect made."]}, {"charges": "0/−1", "above_valence_edge_in_hse06_ev": 2.3, "below_conduction_edge_in_hse06_ev": 1.97, "above_valence_edge_in_r2scan_ev": 1.69, "notes_on_hse06": ["Here a carrier lies mainly on the film's atoms beyond the defect's first neighbours at charge 0, in a trap that the film has anyway or that the defect made."]}, {"charges": "+1/−1", "above_valence_edge_in_hse06_ev": 3.0, "below_conduction_edge_in_hse06_ev": 1.28, "above_valence_edge_in_r2scan_ev": 2.35}], "states_in_hse06": [{"charge": "+1", "unpaired_electrons": 0, "carriers": "on or beside the defect", "lowest_of_the_charges_tried_at_fermi_levels": "below 3.00 eV", "formation_energy_in_hse06_ev": -2.22, "formation_energy_in_r2scan_ev": -1.61, "correction_included_in_hse06_ev": 0.15, "bonds_of_the_added_H": "N at 1.03 Å", "unpaired_electrons_tried_in_either_method": [0], "starts": {"HSE06": 1, "r²SCAN": 21}, "largest_force_ev_per_angstrom": 0.039, "relaxed_positions_of_atoms_that_moved_over_0.15_angstrom": {"Hf16": [7.47, 7.59, 1.56], "Hf17": [5.61, 5.98, 4.4], "N35": [6.91, 7.29, 5.16], "N39": [8.64, 6.46, 3.02], "O42": [8.54, 8.97, 4.22], "O53": [3.92, 6.26, 5.32], "O59": [9.83, 6.79, 5.22], "O68": [6.02, 1.95, 5.03], "O77": [8.76, 8.75, 6.8], "O81": [8.22, 3.43, 4.29], "O84": [5.8, 6.59, 2.26], "O88": [3.23, 5.32, 2.98], "Si109": [8.49, 7.37, 4.55], "H111": [9.59, 6.76, 2.74]}}, {"charge": "0", "unpaired_electrons": 1, "carriers": "some trapped elsewhere in the film", "formation_energy_in_hse06_ev": 1.47, "formation_energy_in_r2scan_ev": 1.4, "bonds_of_the_added_H": "N at 1.03 Å", "atoms_with_most_spin": [{"atom": "Hf2", "spin": 0.5, "from_the_added_atom_angstrom": 4.2, "bonds": "O at 2.02, N at 2.13, N at 2.13, O at 2.20, N at 2.35 Å"}, {"atom": "Hf18", "spin": 0.14, "from_the_added_atom_angstrom": 5.2, "bonds": "O at 1.99, N at 2.05, O at 2.09, O at 2.10, N at 2.16 Å"}], "other_minima": [{"uncorrected_energy_over_this_in_hse06_ev": 0.91, "unpaired_electrons": 1, "carriers": "on or beside the defect"}], "unpaired_electrons_tried_in_either_method": [1], "starts": {"HSE06": 3, "r²SCAN": 23}, "largest_force_ev_per_angstrom": 0.009, "relaxed_positions_of_atoms_that_moved_over_0.15_angstrom": {"Hf10": [9.09, 4.05, 2.69], "Hf17": [5.55, 5.99, 4.4], "Hf18": [6.85, 9.07, 6.39], "N35": [6.93, 7.33, 5.1], "N39": [8.61, 6.06, 3.07], "O45": [5.15, 9.99, 5.56], "O50": [1.15, 5.07, 1.62], "O53": [3.91, 6.18, 5.48], "O59": [9.84, 6.82, 5.19], "O84": [5.92, 6.62, 2.27], "O88": [3.54, 5.59, 3.09], "H111": [9.55, 6.39, 2.78]}}, {"charge": "−1", "unpaired_electrons": 0, "lowest_of_the_charges_tried_at_fermi_levels": "above 3.00 eV", "formation_energy_in_hse06_ev": 3.77, "formation_energy_in_r2scan_ev": 3.09, "correction_included_in_hse06_ev": 0.12, "bonds_of_the_added_H": "Hf at 1.97, Hf at 2.10 Å", "unpaired_electrons_tried_in_either_method": [0], "starts": {"HSE06": 1, "r²SCAN": 14}, "largest_force_ev_per_angstrom": 0.024, "relaxed_positions_of_atoms_that_moved_over_0.15_angstrom": {"Hf3": [1.33, 3.71, 2.83], "Hf7": [9.76, 1.98, 5.2], "Hf10": [9.13, 4.21, 2.81], "O42": [8.69, 8.43, 3.45], "O50": [1.29, 5.02, 1.15], "O57": [10.62, 3.15, 3.83], "O61": [9.36, 0.67, 3.62], "O89": [2.64, 7.24, 0.76], "Si103": [1.17, 6.68, 0.97], "H111": [10.88, 5.12, 2.82]}}]}